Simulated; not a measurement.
{"formula": "NaTlInCl6", "space_group": "P-31c", "property": "magnetic ground state among collinear orders", "method": {"name": "r²SCAN+rVV10", "program": "dft", "known_error": "On insulators without a U in our tests, it told rightly whether a magnet has a net moment or is an antiferromagnet in 124 of 135, missed measured ordered moments by 0.4 μB on average, and gave an order to 9 of 22 that really have none. Its competing phases and elements may have used any of our builds. Put on one zero, their energies agreed within 0.13 meV per atom in nine of ten, but about one magnetic run in fifty ended in another state."}, "notes": ["The moments are spins alone, and a site's is that within a sphere whose radius is about 0.4 of its atom's shortest bond.", "The values with spin–orbit coupling rest on a further run, with no atom moved and the spins started along c. All the others leave it out."], "caution": "Some of these results are doubtful; see the notes after them.", "values": {"magnetic_order": "antiferromagnetic", "kind_of_order_is_decided_in_this_method": false, "net_moment_μB_per_formula_unit": 0.0, "site_moments_μB": {"Tl": [0.29, -0.29], "Cl": [0.08, -0.08]}, "with_spin_orbit": {"sizes_of_spin_moments_μB": {"Tl": 0.29}}, "without_it_on_the_same_k_points": {"sizes_of_spin_moments_μB": {"Tl": 0.29}}, "list_of_orders": [{"order": "the ground state's order (spins opposed in none of the Tl–Tl pairs at 6.83 Å and all at 7.12 Å)", "energy_meV_per_magnetic_atom": -0.3}, {"order": "spins opposed in 2/3 of the Tl–Tl pairs at 6.83 Å and 1/3 at 7.12 Å", "energy_meV_per_magnetic_atom": -0.3}, {"order": "spins opposed in none of the Tl–Tl pairs at 6.83 Å and half at 7.12 Å", "energy_meV_per_magnetic_atom": -0.2}, {"order": "spins opposed in 2/3 of the Tl–Tl pairs at 6.83 Å and half at 7.12 Å", "energy_meV_per_magnetic_atom": -0.2}, {"order": "parallel spins", "energy_meV_per_magnetic_atom": 0}]}, "structure": {"cell": {"a": 6.833, "c": 11.849}, "sites": [["Na", "2b", 0, 0, 0], ["Tl", "2c", "1/3", "2/3", 0.25], ["In", "2d", "2/3", "1/3", 0.25], ["Cl", "12i", 0.0334, 0.3644, 0.6256]], "relaxed_in": "r²SCAN+rVV10", "starting_structure": "a calculated one from the Alexandria database"}, "ground_state": {"method": "r²SCAN+rVV10", "program": "dft", "energy_above_hull_meV_per_atom": 75}, "notes_on_the_results": {"notes": ["By their coarse meshes of k-points, the list's energies can be several meV off.", "The magnetic order is undecided, since the lowest states are too close to rank with confidence. One of them has a net moment of 1.0 μB per formula unit, and the values are for another. Spins are parallel out to 6.83 Å, and opposed in all of the Tl–Tl pairs at 7.12 Å and in all at 9.87 Å. The spins form alternating (001) layers, 5.9 Å apart. With its spins parallel, the net moment is 1.00 μB per formula unit, which counts the spin outside the spheres too.", "This is the lowest state found from seven collinear starts. The list's distances and energies, per Tl, are from rougher runs with fewer k-points, on the structure relaxed from parallel spins. With the full k-points, and relaxed only where that promised a gain, this state lies 0.2 meV per Tl below parallel spins. Relaxing this order promised next to no gain, so its structure is the one to which the parallel start relaxed. The gap depends on the order: in r²SCAN+rVV10 and on the same k-points, another state, with a net moment of 1.0 μB per formula unit, has a gap that is 0.15 eV narrower. The list leaves out further states, from −0.2 up.", "In r²SCAN+rVV10, a gap as narrow as this crystal's is often half the real one, or less.", "By the formula's charges, its Tl has a partly filled s shell, so in the real crystal those ions may split into two valences, and have no moments. In our tests the lowest forms of BaBiO₃, SrBiO₃ and BiO₂ had two Bi sites and no moments."]}}